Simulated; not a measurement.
{"fragment": "CH3CO", "formula": "C2H3O", "covered_by": "CO*, 8 in the cell, or 7.8 a nm²", "face": "Ir(111)", "about": "Part of a network of reactions for the thermal atomic layer deposition of Ir on itself. The slab was cut from the crystal at rev-vdW-DF2's lattice (a = 3.859 Å), and is 11.1 Å thick, with its lowest 67% of atoms held. In rev-vdW-DF2's tests of this slab with Cl, CO and an adatom, a finer k-mesh than the energies' moved an energy of adsorption by up to 0.02 eV (1.0%), a wider cell (where the site was the same) by 0.05 eV (2.3%), and more held layers by 0.06 eV (2.9%), where the percentages are of those energies' mean size.", "method": "Plane-wave PAW DFT in our DFT code. rev-vdW-DF2 made the structures and vibrations, from starts that learned potentials proposed, and r²SCAN+rVV10, optB88-vdW and RPBE are single points on those structures. optB88-vdW is close kin to rev-vdW-DF2, so their agreement shows little. RPBE has no dispersion, so it binds large fragments too weakly, to the slab and to each other. A star marks what is adsorbed. Energies are electronic, with no zero-point energy unless they say so. PET-MAD ran with D3 dispersion. The slab is Ir96, with its lowest 64 atoms held, in a cell of 1.03 nm² by 27.5 Å, with a dipole correction. Its k-mesh is 2×2 shifted for structures and 3×3 shifted for energies, which are extrapolated from a Gaussian smearing of 0.2 eV. Each energy had a search for lower electronic states. rev-vdW-DF2's also tested for a magnet, and the other methods have spin only where it found one. In a bond or a structure the slab's atoms are marked (s) and the layer's (l), and z is from the slab's highest atom under the layer alone. Atoms count as bonded within 1.22 times the sum of their covalent radii plus 0.1 Å, and hollows of different stacking aren't told apart. Wavenumbers are with the slab held still, so by the reduced mass the stretch of a bond to one of its atoms is too low, by up to about half where that atom is much the lighter. The layer is held still too, so the stretch of a heavy atom's bond to one of its light atoms can be several times too low. The layer's copies are spectators, and whatever the equation names is added to them. Every structure has that same count, which stay whole on the slab but are arranged anew, and its energy is taken against the layer alone, as its own search arranged it, which needn't be the lowest way. What is added can squeeze the spectators into the rest of a small cell, which can cost more than on a wide face at this coverage. Only a metal atom that is added, bare or in a complex, may bond to spectators, and not if one of its ligands is their like. Any other bond to one counts as another species, and so as another step. Whether such a layer would form, or last at a process's temperature, isn't tested here.", "the_layer_alone_in_rev-vdW-DF2": {"copies_by_their_bonds": {"C to 1 Ir": 8}}, "known_errors": ["Against 9 binding energies of H, O and small molecules on Ru, Rh and Ir, derived from measurements, the mean absolute error was 0.33 eV (29% of the mean size) in rev-vdW-DF2, 0.49 (43%) in r²SCAN+rVV10, 0.33 (29%) in optB88-vdW and 0.29 (25%) in RPBE. In rev-vdW-DF2, all of them were too strong. RPBE's error is mostly that of NH₃ and two alkanes, which it binds too weakly or not at all. In rev-vdW-DF2, 7 differences between them of over 0.2 eV (0.61 on average) were 25% off, and 100% had the right sign. So rev-vdW-DF2 missed our pass mark (0.2 eV and 25%, with differences under 50% off and 85% right in sign). Trends between faces are barely tested. No measured case had a halogen, a precursor or a large ligand, or was on Mo or a compound.", "That check is of clean faces. Among spectators only two values were checked, water's binding among O on Ru and CO's barrier to burning among O on Rh (with 0.44 of a layer, against the measured 0.5), and the mean absolute error was 0.18 eV (20% of the mean size) in rev-vdW-DF2, 0.33 (37%) in r²SCAN+rVV10, 0.18 (21%) in optB88-vdW and 0.27 (30%) in RPBE. These are too few for a pass.", "A lower arrangement may exist. A fragment that is no step's reactant has seldom had such a start.", "Of 161 random states and tops on covered faces, a search twice as long from another seed found one lower by over 0.1 eV for 29 (18%), by 1.12 eV at most, and only a higher one for 25. It found one for 1 of the 2 that had none.", "In 14 random cases with no spin in the narrower cells, VASP's r²SCAN+rVV10 gave the saddles' heights over their two ends within 0.008 eV of this program's on average (1.0% of their mean size), and 0.04 eV at worst."], "search": "The learned potential PET-MAD relaxed 72 starts, and then 48 changes to the lowest. Another learned potential relaxed the lowest again. DFT relaxed 5 of the proposed structures.", "reaction": "2 CH4(g) + H2O(g) → CH3CO* + 3.5 H2(g)", "its_energy_eV": {"covered": {"rev-vdW-DF2": 1.73, "r²SCAN+rVV10": 1.77, "optB88-vdW": 1.65, "RPBE": 3.15, "range": "1.50 eV, 72% of their mean size (0.12 eV without RPBE)", "signs": "agree"}, "clean": {"rev-vdW-DF2": 1.29, "r²SCAN+rVV10": 1.37, "optB88-vdW": 1.23, "RPBE": 2.22}}, "rise_from_the_clean_face_eV": {"rev-vdW-DF2": 0.44, "r²SCAN+rVV10": 0.4, "optB88-vdW": 0.42, "RPBE": 0.93, "range": "0.53 eV, 97% of their mean size (0.04 eV without RPBE)", "signs": "agree"}, "in_rev-vdW-DF2": {"bonded": "C to 1 Ir; O to 1 Ir", "bonded_on_the_clean_face": "C to 1 Ir; O to 1 Ir", "bonds_to_the_slab_Å": {"C5–Ir(s)": [1.98], "O6–Ir(s)": [2.16]}, "own_bonds_Å": {"C1–H2": 1.09, "C1–H3": 1.1, "C1–H4": 1.1, "C1–C5": 1.5, "C5–O6": 1.27}, "bader_charge_e": -0.18, "bader_charges_e": {"C1": 0.02, "H2": 0.05, "H3": 0.07, "H4": 0.06, "C5": 0.65, "O6": -1.03}, "work_function_eV": {"the_layer_alone": 6.23, "with_it": 5.86}, "wavenumbers_cm-1": "135 149 165 196 283 382 460 598 937 970 1073 1322 1368 1404 1412 2947 3007 3076", "to_the_nearest_spectators_Å": ["H4–O(l) 2.68", "H2–O(l) 2.78", "O6–C(l) 2.86"], "structure_Å": "C1 0.00 0.00 2.99; H2 0.56 -0.93 2.87; H3 0.40 0.59 3.82; H4 -1.05 -0.24 3.22; C5 0.01 0.83 1.74; O6 -0.47 2.01 1.84; Ir(s) 0.59 0.28 -0.07; Ir(s) -0.71 2.62 -0.22; O(l) -2.79 -2.25 2.93; O(l) 0.71 -3.71 2.92; C(l) -3.21 2.81 1.81"}, "run_times": ["a search for a fragment's layers with the learned potential PET-MAD (136 atoms): 3,047 s on 16 vCPUs (AMD EPYC).", "anneals by molecular dynamics, and relaxations with a learned potential, and not DFT (112 atoms): 83 s on one shared H100.", "relaxations with a learned potential, and not DFT, 2 runs (112 to 118 atoms): 1 to 2 s each on one shared H100.", "rev-vdW-DF2 relaxation of a slab in our DFT code, 10 runs (112 to 118 atoms): 79 to 300 s each on 16 vCPUs (AMD EPYC, Intel Xeon).", "rev-vdW-DF2 single point on a slab in our DFT code, with a search for lower electronic states, 3 runs (112 to 118 atoms): 47 to 1,105 s each on 16 vCPUs (AMD EPYC, Intel Xeon).", "a search for a fragment's poses with the learned potential PET-MAD (102 atoms): 263 s on 16 vCPUs (AMD EPYC).", "a search for a fragment's poses among spectators with the learned potential PET-MAD (118 atoms): 507 s on 16 vCPUs (AMD EPYC).", "r²SCAN+rVV10 single point on a slab in our DFT code, with a search for lower electronic states, 2 runs (112 to 118 atoms): 358 to 408 s each on 16 vCPUs (AMD EPYC, Intel Xeon).", "optB88-vdW single point on a slab in our DFT code, with a search for lower electronic states, 2 runs (112 to 118 atoms): 72 to 112 s each on 16 vCPUs (AMD EPYC).", "RPBE single point on a slab in our DFT code, with a search for lower electronic states, 2 runs (112 to 118 atoms): 49 to 79 s each on 16 vCPUs (AMD EPYC).", "rev-vdW-DF2 force constants of an adsorbate by finite differences in our DFT code (118 atoms): 1,769 s on 16 vCPUs (Intel Xeon)."]}